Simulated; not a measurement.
{"material": "amorphous Sn₆₃In₃₇ oxide", "family": "amorphous oxide semiconductors", "design": {"base": "In", "second": "Sn", "second_percent": 63, "third": null, "third_percent": 0, "fourth": null, "fourth_percent": 0}, "nominal_atomic_percent": {"In": 13.14, "O": 64.48, "Sn": 22.38}, "method": "One cell of this glass, which learned potentials quenched from the melt and DFT then relaxed. One cell's values scatter about the glass's. Springs kept the hot anions from pairing. So fast a quench leaves more disorder than a real glass has, and the composition may really crystallise or unmix. VASP then calculated the cells in r²SCAN+rVV10 at one k-point, without spin. A cell counts as relaxed if no force is over 0.15 eV/Å. A learned potential proposes how the ions follow a strain or a field, and directions in which it slides are pinned. That can leave one cell's modulus a fifth too high. The moduli are Voigt's averages, an upper bound. Neighbours are counted within 1.32 times the cation's usual distance to its three nearest anions, and their means are over the cations. The mean bond length averages each kind of bond's median. The formation energy is from the elements' crystals and molecules, whose runs had their own cutoff and k-meshes, with no correction. The electrons' responses are plain r²SCAN's. ε∞ is from our DFT code, by perturbation theory on a 3×3×3 mesh, with the cells as VASP had relaxed them. The ions' part of κ is VASP's, with Born charges from a finite field at one k-point. The spectrum is VASP's, of independent electrons on a 3×3×3 mesh, with the empty bands raised by HSE06's shift. Tauc's line is fitted where α is 30,000 to 200,000 per cm, and no gap is given where it ends well below the cells' lowest transitions. The index is at 633 nm, from our DFT code's ε∞, with that spectrum's dispersion.", "check_against_measurements": {"summary": "Against measurements on dense films and bulk glasses of oxides and oxynitrides, this method's mean error, and its root-mean-square error in a change, were: density 1% low and 5% (45 cases); Young's modulus 18% low and 21% (29 cases); index 1% high and 3% (34 cases); dielectric constant κ 3% low and 37% (76 cases); Tauc gap 13% low and 23% (31 cases, and 1 with no value). Over amorphous materials of all sorts, they were 1% high and 2% for 50 bond lengths, and 1% high and 13% for 53 coordination numbers. No formation energy or thermal conductivity was compared. Those cases had ε∞ from VASP's finite field at one k-point, so the index and κ with our DFT code's ε∞ haven't been compared with measurements.", "properties": {"density": {"bar": "met", "least_change_taken_as_resolved": "12%"}, "Young's modulus": {"bar": "missed, with an error in a change of 21% (23% among films), against a bar of 11% and 64% for predicting no change", "least_change_taken_as_resolved": "26%"}, "refractive index": {"bar": "missed, with an error in a change of 4.1% among films, against a bar of 3.5% and 19% for predicting no change", "least_change_taken_as_resolved": "7%"}, "dielectric constant κ": {"bar": "missed, with an error in a change of 37% (45% among films), against a bar of 15% and 90% for predicting no change", "least_change_taken_as_resolved": "57%"}, "mean bond length": {"bar": "missed, with an error in a change of 2.7% among films, against a bar of 2% and 22% for predicting no change", "least_change_taken_as_resolved": "4%"}, "mean coordination number": {"bar": "missed, with an error in a change of 13% (15% among films), against a bar of 10% and 69% for predicting no change", "least_change_taken_as_resolved": "17%"}}}, "atoms_in_the_cell": {"In": 14, "O": 67, "Sn": 23}, "density_g_per_cm3": 6.65, "youngs_modulus_gpa": 116.966, "mean_coordination": 5.703, "mean_bond_length_angstrom": 2.098, "formation_energy_ev_per_atom": -1.762, "static_dielectric_constant": 14.717, "refractive_index": 2.149, "bulk_modulus_gpa": 114.582, "shear_modulus_gpa": 43.977, "electronic_dielectric_constant": 4.361, "hse06_gap_between_levels_at_gamma_ev": 2.22, "failures": [], "structure_from_the_learned_potential": {"cubic_cell_side_angstrom": 11.069, "positions_angstrom": {"In": [[0.968, 0.383, 1.455], [4.244, 0.297, 3.015], [7.067, 1.688, 9.16], [1.954, 8.962, 7.525], [8.384, 3.988, 1.117], [2.57, 2.964, 8.109], [8.519, 10.532, 6.342], [2.595, 8.686, 4.116], [8.6, 7.551, 4.358], [6.743, 7.277, 7.799], [10.796, 3.05, 3.285], [2.705, 3.712, 1.442], [2.895, 3.479, 4.89], [5.482, 5.234, 3.691]], "O": [[4.059, 9.135, 10.032], [7.541, 8.229, 6.115], [9.675, 5.816, 1.462], [6.252, 10.491, 6.501], [1.051, 7.634, 0.505], [9.544, 9.416, 4.809], [7.666, 5.615, 10.932], [0.846, 2.494, 1.24], [3.525, 4.436, 3.189], [7.127, 3.769, 8.749], [10.667, 0.301, 3.039], [0.471, 2.305, 8.234], [9.536, 8.484, 10.467], [0.58, 4.973, 3.613], [2.594, 7.185, 5.615], [2.174, 10.706, 3.137], [6.261, 3.541, 2.561], [8.56, 10.646, 1.251], [6.823, 8.409, 0.647], [8.626, 1.196, 7.775], [2.414, 6.974, 8.465], [9.308, 8.211, 2.426], [1.74, 4.071, 9.727], [4.971, 9.94, 1.552], [5.08, 1.55, 4.55], [5.461, 1.92, 7.702], [1.877, 4.761, 6.331], [9.812, 6.184, 5.364], [2.253, 10.411, 0.292], [4.624, 4.707, 5.626], [1.68, 9.848, 5.645], [10.734, 0.7, 10.714], [9.15, 9.48, 8.04], [8.071, 0.529, 4.426], [5.314, 0.78, 10.553], [4.497, 3.991, 0.171], [0.312, 7.633, 6.86], [5.522, 6.4, 9.117], [0.505, 9.336, 9.047], [9.709, 3.554, 10.439], [7.214, 2.564, 0.066], [8.833, 2.817, 2.713], [8.557, 6.756, 8.557], [3.447, 10.636, 7.816], [3.028, 1.936, 6.337], [6.953, 9.075, 3.547], [9.872, 3.234, 5.168], [3.423, 6.542, 11.023], [6.98, 5.479, 6.695], [10.771, 6.07, 9.48], [4.113, 4.422, 8.094], [4.258, 10.024, 4.765], [1.305, 5.115, 0.93], [3.672, 1.834, 1.674], [7.122, 3.155, 5.521], [5.109, 7.335, 4.143], [0.794, 7.579, 3.706], [10.567, 0.593, 6.08], [2.51, 1.669, 9.809], [7.679, 10.872, 9.901], [6.29, 0.926, 2.164], [1.395, 2.144, 4.128], [7.603, 5.672, 3.973], [9.486, 4.215, 7.414], [4.863, 7.743, 6.907], [5.724, 6.234, 1.725], [3.424, 8.057, 2.293]], "Sn": [[5.77, 8.822, 5.385], [7.039, 2.081, 3.784], [3.531, 11.048, 9.837], [6.689, 10.552, 0.578], [1.606, 6.019, 10.148], [5.533, 8.146, 2.328], [9.672, 10.387, 9.771], [8.83, 4.879, 9.18], [10.057, 2.315, 6.94], [0.427, 2.567, 10.248], [4.597, 0.596, 6.374], [8.581, 7.385, 0.726], [8.489, 4.707, 5.569], [5.466, 2.411, 0.958], [0.744, 6.255, 5.388], [8.905, 10.251, 3.122], [10.283, 7.797, 8.508], [2.893, 8.491, 0.433], [0.417, 6.426, 2.132], [0.853, 0.267, 4.686], [3.583, 6.098, 7.014], [5.862, 3.857, 7.119], [5.319, 5.784, 10.889]]}}, "structure_relaxed_by_dft": {"cubic_cell_side_angstrom": 11.055, "positions_angstrom": {"In": [[0.954, 0.382, 1.459], [4.224, 0.295, 3.003], [7.05, 1.681, 9.143], [1.965, 8.966, 7.546], [8.393, 3.965, 1.108], [2.54, 2.993, 8.079], [8.506, 10.513, 6.329], [2.59, 8.658, 4.117], [8.608, 7.536, 4.351], [6.744, 7.289, 7.782], [10.782, 3.042, 3.285], [2.707, 3.712, 1.434], [2.887, 3.479, 4.878], [5.477, 5.229, 3.68]], "O": [[4.021, 9.126, 9.985], [7.539, 8.224, 6.091], [9.662, 5.796, 1.477], [6.241, 10.479, 6.497], [1.042, 7.639, 0.513], [9.556, 9.401, 4.801], [7.66, 5.606, 10.909], [0.843, 2.492, 1.247], [3.519, 4.442, 3.182], [7.112, 3.767, 8.747], [10.645, 0.3, 3.044], [0.464, 2.296, 8.224], [9.519, 8.474, 10.455], [0.594, 4.963, 3.626], [2.607, 7.118, 5.569], [2.163, 10.674, 3.132], [6.249, 3.535, 2.555], [8.55, 10.651, 1.248], [6.819, 8.401, 0.64], [8.626, 1.184, 7.787], [2.421, 6.969, 8.459], [9.294, 8.198, 2.414], [1.734, 4.08, 9.718], [4.946, 9.917, 1.531], [5.07, 1.552, 4.54], [5.463, 1.918, 7.681], [1.863, 4.727, 6.358], [9.805, 6.173, 5.378], [2.257, 10.414, 0.306], [4.618, 4.699, 5.621], [1.696, 9.827, 5.658], [10.721, 0.697, 10.694], [9.126, 9.458, 8.023], [8.051, 0.52, 4.425], [5.298, 0.783, 10.532], [4.495, 3.977, 0.16], [0.331, 7.617, 6.864], [5.509, 6.433, 9.099], [0.506, 9.342, 9.048], [9.709, 3.552, 10.423], [7.214, 2.551, 0.063], [8.818, 2.8, 2.716], [8.555, 6.745, 8.523], [3.442, 10.642, 7.8], [3.026, 1.943, 6.328], [6.939, 9.076, 3.525], [9.855, 3.221, 5.161], [3.425, 6.537, 11.009], [6.971, 5.483, 6.689], [10.756, 6.071, 9.479], [4.119, 4.425, 8.103], [4.251, 10.01, 4.745], [1.302, 5.111, 0.94], [3.662, 1.831, 1.664], [7.111, 3.151, 5.518], [5.112, 7.325, 4.131], [0.771, 7.578, 3.713], [10.549, 0.584, 6.075], [2.495, 1.685, 9.793], [7.656, 10.84, 9.886], [6.279, 0.913, 2.16], [1.39, 2.131, 4.141], [7.602, 5.66, 3.96], [9.464, 4.202, 7.408], [4.852, 7.747, 6.884], [5.729, 6.224, 1.708], [3.417, 8.034, 2.288]], "Sn": [[5.768, 8.818, 5.366], [7.029, 2.077, 3.779], [3.516, 11.05, 9.821], [6.68, 10.536, 0.578], [1.601, 6.023, 10.144], [5.526, 8.131, 2.314], [9.652, 10.378, 9.747], [8.817, 4.877, 9.168], [10.041, 2.306, 6.933], [0.439, 2.563, 10.24], [4.587, 0.601, 6.359], [8.571, 7.363, 0.722], [8.477, 4.7, 5.563], [5.464, 2.402, 0.956], [0.749, 6.232, 5.399], [8.892, 10.236, 3.118], [10.274, 7.794, 8.501], [2.887, 8.495, 0.432], [0.416, 6.418, 2.141], [0.851, 0.247, 4.686], [3.597, 6.097, 7.017], [5.855, 3.856, 7.116], [5.314, 5.763, 10.854]]}}, "run_times": ["melt and quench on the learned potential PET-MAD-S 1.6, 2 runs (104 atoms): 8,827 to 8,857 s each on 4 vCPUs (AMD EPYC).", "r²SCAN response to a field in our DFT code, 4 runs (96 to 104 atoms): 28 to 30 s each on one H100."]}